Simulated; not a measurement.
{"formula": "La2Co2Cu", "space_group": "Immm", "property": "plasma frequency and Fermi velocity", "method": {"name": "r²SCAN", "program": "The DFT code and BoltzTraP2 26.3.1", "known_error": "In our tests on 28 metals, its plasma frequencies missed the measured ones by 13% in the median and were mostly too high, most of all in the magnets Fe and FeSn, at 1.7 and 2.6 times the measured."}, "notes": ["BoltzTraP2 interpolated the bands from 3150 irreducible k-points. The sums over the Fermi surface are at 300 K, without spin–orbit coupling. The plasma frequency is Drude's, unscreened. All electrons are taken to have one mean free path λ, which isn't calculated. Correlations that make electrons heavier are left out.", "These are the figures of the magnetic order that is given, and can change much with that order.", "The remaining notes are on the crystal's structure and ground state.", "r²SCAN puts the magnetic metals Cr, Fe and Co too low in energy beside many of their compounds, so one that has been made can seem unstable, most of all where that element is among its competing phases.", "r²SCAN can give a metal moments that are too large, or that the real one lacks, and can choose the wrong order."], "caution": "The crystal's structure or ground state is in some doubt; see the notes after the results.", "structure": {"cell": {"a": 4.557, "b": 4.802, "c": 9.137}, "sites": [["La", "4i", 0, 0, 0.3106], ["Co", "4g", 0, 0.2503, 0], ["Cu", "2b", 0, 0.5, 0.5]], "relaxed_in": "r²SCAN", "starting_structure": "a guess, made by putting other elements into a known structure and scaling its cell"}, "values": {"plasma_frequency_eV": 2.59, "rms_fermi_velocity_1e5_m_per_s": 3.04, "resistivity_times_mean_free_path_1e-16_ohm_m2": 23.9, "lowest_plasma_frequency_eV": 2.15, "highest_plasma_frequency_eV": 3.12, "resistivity_times_mean_free_path_along_best_axis_1e-16_ohm_m2": 15.9, "resistivity_times_mean_free_path_along_worst_axis_1e-16_ohm_m2": 34.0}, "ground_state": {"method": "r²SCAN", "program": "dft", "energy_above_hull_meV_per_atom": 87, "magnetic_order": "antiferromagnetic"}, "notes_on_the_results": {"notes": ["The plasma frequency is 3.12 eV along a, 2.40 along b and 2.15 along c, with a root mean square of 2.59. On their own k-mesh, these sums have 0.56 states per eV and atom at the Fermi level.", "The resistivity times λ is 15.9 × 10⁻¹⁶ Ω m² along a, 30.4 along b and 34.0 along c, with a harmonic mean of 23.9.", "The remaining notes are on the crystal's structure and ground state.", "The crystal's relaxation moved far from the starting structure."]}, "run_times": {"this_property": ["r²SCAN single point with band energies, 16 runs (10 atoms, 480 k-points, spin-polarised): from 27 s (bands at 80 k-points) to 65 s (bands at 320 k-points) on 16 vCPUs (AMD EPYC), summing to 12 min.", "BoltzTraP2, band interpolation and Boltzmann transport, 5 runs (10 atoms, 18 bands): from 4 s (183 irreducible k-points) to 64 s (3,150 irreducible k-points) on 4 vCPUs (Intel Xeon), summing to 90 s.", "Together these used 3.3 vCPU-hours."]}}